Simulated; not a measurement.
{"formula": "K(HF)(H2PO4)", "space_group": "P2_1/c", "property": "band gap", "method": {"name": "HSE06, without phonons or spin–orbit coupling, but for the values that name the coupling", "program": "dft"}, "values": {"band_gap_eV": 7.71, "gap_type": "direct", "valence_top_at": "Γ", "conduction_bottom_at": "Γ", "least_direct_gap_eV": 7.71, "band_gap_with_spin_orbit_eV": 7.71}, "structure": {"cell": {"a": 6.166, "b": 12.117, "c": 6.985, "beta": 115.51}, "sites": [["K", "4e", 0.1417, 0.1326, 0.386], ["H", "4e", 0.0264, 0.6139, 0.7045], ["H", "4e", 0.4558, 0.7075, 0.2823], ["H", "4e", 0.4711, 0.5192, 0.3106], ["P", "4e", 0.3496, 0.6407, 0.5927], ["O", "4e", 0.0995, 0.6671, 0.5687], ["O", "4e", 0.3667, 0.6208, 0.3856], ["O", "4e", 0.4456, 0.5366, 0.7411], ["O", "4e", 0.475, 0.2386, 0.7889], ["F", "4e", 0.0262, 0.0752, 0.6934]], "relaxed_in": "r²SCAN", "starting_structure": "a measured one from the Crystallography Open Database"}, "ground_state": {"method": "r²SCAN", "program": "dft", "energy_above_hull_meV_per_atom": 0, "band_gap_eV": 6.54, "magnetic_order": "none"}, "notes_on_the_results": {"notes": ["Spin–orbit coupling doesn't change the gap in r²SCAN on this structure, and so is taken not to change HSE06's."], "on_the_method": {"known_error": "In our tests on 19 crystals other than halides to which it gave over 6 eV, HSE06 missed the measured gap, mostly an edge of absorption, by 0.65 eV on average, and was usually too narrow."}}, "run_times": {"this_property": ["HSE06 single point with band energies (40 atoms, 12 k-points, bands at 6 k-points): 31 s on 16 vCPUs (AMD EPYC).", "r²SCAN+SOC single point with band energies (40 atoms, 20 k-points, with a search for the band edges over many further k-points): 37 s on 16 vCPUs (AMD EPYC).", "Together these used 18 vCPU-minutes.", "Of these, the runs added for a study of the band edges with spin–orbit coupling (methods run: r²SCAN+SOC) used 9.9 vCPU-minutes.", "A calculation may also rest on runs that weren't added for it."]}}